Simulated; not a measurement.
{"property": "formation energy and charge levels of a defect in a 2D semiconductor or insulator", "host": "monolayer SnSe₂ (1T)", "formula": "SnSe2", "defect": "Bi on a site of Sn beside a vacancy on a site of Se", "symbol": "Bi_Sn–v_Se", "series": ["Atoms on a site of Sn, beside a vacancy on a site of Se, in monolayer SnSe₂, with what is put in changing", "Monolayers with Bi on the site of a cation beside a vacancy on the site of an anion, with the host changing"], "method": "Plane-wave PAW DFT in our DFT code, on a free-standing monolayer that repeats only in its plane, with no symmetry and no vibrations. r²SCAN+rVV10 made 63 rough relaxations in a cell of 36 sites at one k-point, from different sites, remade bonds, random moves and net spins, and from the lowest neutral shapes among 120 relaxations in a learned potential. The search had no starts from the learned potential PET-MAD. In 3,051 other cases its starts gave a neutral form over 0.1 eV (4% of a typical gap) below the other first starts' in 1.0%, and such a form of another defect in 2.4%. That test covered only neutral states. r²SCAN+rVV10 relaxed the lowest few at each charge in the main cell of 108 sites at Γ, and HSE06, which has no dispersion here, relaxed the lowest few of those, and each charge's shape at the next. r²SCAN+rVV10 also tried HSE06's lowest. rev-vdW-DF2 relaxed only r²SCAN+rVV10's lowest, or failing that HSE06's. Each of these three functionals has its own lattice, which is held. Forces were brought under 0.025 eV/Å. The charges from −2 to +2 were tried. The screened hybrid is a single point on HSE06's structure. It is r²SCAN with a share of exact exchange that follows the sheet's calculated screening, from 10% at short range to 100% at long range. Spin–orbit coupling is only in the values that name it, which are single points with any moment along the normal. Each listed charge's lowest state in the main cell was tested by our DFT code's search for lower electronic states. A charged cell is corrected to a lone defect by our own form of the dielectric-slab correction (after Komsa and others, Phys. Rev. X 4, 031044), with r²SCAN+rVV10's static polarisabilities and the far atoms' potentials.", "lab_check_and_known_error": "This kind missed its lab check for levels, sites and ionisation energies, and passed it for the type of doping. The levels were measured by tunnelling in Mo and W dichalcogenides on substrates, while these sheets are free, and are themselves uncertain by 0.1 to 0.35 eV. With spin–orbit shifts added, HSE06's one-electron levels missed 21 measured depths by 0.30 eV on average (14% of the gap, against a mark of 10%), mostly by being shallower, and ordered 87% of clearly different pairs rightly. Its charge transition levels missed 12 by 0.29 eV (15%), the screened hybrid's by 0.27 (14%), and both ordered only 55% rightly. HSE06 had the measured type of doping in 24 of 26 cases, and the site, shape or spin in 10 of 14, some of them measured on thicker crystals, and two hosts' ionisation energies missed by 3% on average. Before doubtful measurements were set aside those were 25 of 29, 10 of 15 and, for three hosts, 6%. No formation energy was checked against a measurement. In r²SCAN+rVV10, and mostly in Mo and W dichalcogenides, a cell about twice as large moved formation energies and levels by 0.02 eV on average (under 1% of the mean energy or gap), though a shallow carrier's can move by 0.2. In that functional VASP repeated 49 formation energies to 0.02 eV on average (0.7% of their mean size), and 99 levels to under 0.01 eV (0.3% of the gap). In 59 cases from across this kind, a search with three times the starts found an HSE06 state that was over 0.1 eV lower (4% of a typical gap) at 10 of 195 charges, by up to 0.85 eV, though at none in a Mo or W dichalcogenide.", "definitions": "A defect counts as named while its guests stay near their sites and no other atom leaves its own by most of a bond. Other defects of the same atoms, such as swaps, weren't searched in full. Charge transition levels are thermodynamic, between the lowest shapes and spins found at each charge, and include the weakly screened energy of charging a sheet in vacuum. Of the band gaps, only the screened hybrid's and G₀W₀'s have that energy too, so a level just beyond another method's edge (a negative depth) can be inside a free sheet's gap. The screened hybrid's depths can be a few tenths of an eV too large, as its gap is mostly wider than G₀W₀'s and lacks spin–orbit coupling. A substrate or a dielectric would narrow the gap, and make donors and acceptors shallower. A carrier spreads over the cell if its mean weight on the outer half of the atoms is over 60% of that on all. A charge that is only such a carrier isn't counted, and a method that doesn't hold a charge has no value for its levels. A defect that is positive at mid-gap acts as a donor, and one that is negative as an acceptor, while a neutral one may still be a deep trap. There two charges are given where a level lies within 0.1 eV, and a neutral defect's spread carrier counts as given up. The screening length is 2π times the in-plane polarisability. One-electron levels are Kohn–Sham eigenvalues above that method's valence band, aligned by the far atoms with no charge correction. They're among the ten bands on either side of the last filled one, less those that spread over the cell. Without spin or spin–orbit coupling each holds two electrons. HSE06's solid reservoirs have r²SCAN+rVV10's cells, which are scaled to its own minimum unless they hold layers, chains or molecules. In a limit that is rich in one of the host's elements, the monolayer sets the other's, and no further compound is considered. A method in which the monolayer is unstable against its elements has no such limits. Heights count from the bent sheet, and nearest atoms are in Å from the defect's middle, with z along the normal. Moments are Hirshfeld's. A small v is a vacancy.", "notes": ["At the charge +2, r²SCAN+rVV10 didn't hold a further hole at the defect.", "At the charge -2, r²SCAN+rVV10 didn't hold a further electron at the defect.", "In HSE06 the charge -1 is stable over less than 0.15 eV, which is within the method's error."], "host_values": {"lattice_constants_Å": {"HSE06": [3.823], "r²SCAN+rVV10": [3.815], "rev-vdW-DF2": [3.848]}, "bonds_in_HSE06_Å": {"Sn–Se": [2.7]}, "band_gap_eV": {"HSE06": 1.52, "screened hybrid": 2.36, "r²SCAN+rVV10": 1.1, "rev-vdW-DF2": 0.71, "r²SCAN+rVV10 with spin–orbit coupling": 1.08, "G₀W₀ from r²SCAN, on HSE06's structure": 2.19}, "valence_band_from_the_vacuum_eV": {"HSE06": -6.58, "screened hybrid": -7.05, "r²SCAN+rVV10": -6.34, "rev-vdW-DF2": -6.17, "r²SCAN+rVV10 with spin–orbit coupling": -6.29}, "static_screening_length_in_r²SCAN+rVV10_Å": 57.8, "carriers_trapped_by_the_perfect_sheet": {"about": "In the same cells and methods, the sheet with no defect was searched for a pair of holes or of electrons that traps itself, from joined atoms and broken bonds, and in HSE06 for a single carrier, from a few distortions. A positive depth means that they are lower trapped than in the band, and a negative one that the state is metastable. No barrier to trapping was calculated, and none of this was checked against a measurement.", "states": [{"carriers": "two holes", "structure_in_HSE06": "Of the host's atoms, these have drawn together: Se–Se from 3.82 to 2.39 Å. Of the host's atoms, these have drawn apart: Se–Sn from 2.70 to 3.85 Å (×2). The sheet bends by 0.2 Å across the cell.", "transition": "(+2/0)", "above_the_valence_band_eV": {"HSE06": -0.08, "screened hybrid": 0.24, "r²SCAN+rVV10": -0.44}}]}, "formation_energy_eV_per_formula_unit": {"HSE06": -1.22, "r²SCAN+rVV10": -1.11, "rev-vdW-DF2": -0.81}}, "formation_energy_when_neutral_eV": {"caution": "Some of these results are doubtful; see the notes after them.", "from solid Bi (R-3m), α-Sn and solid Se (P3_121)": {"HSE06": 1.56, "r²SCAN+rVV10": 1.65, "rev-vdW-DF2": 1.02}, "on the two limits": "They are lower bounds, since a guest's own compounds with the host's elements may form first, which can raise them by several eV.", "Sn-rich, with Bi from solid Bi (R-3m)": {"HSE06": 0.95, "r²SCAN+rVV10": 1.09, "rev-vdW-DF2": 0.62}, "Se-rich, with Bi from solid Bi (R-3m)": {"HSE06": 0.34, "r²SCAN+rVV10": 0.54, "rev-vdW-DF2": 0.21}, "notes_on_the_results": {"caution": ["A carrier spreads over the cell, so this value depends on the cell's size. In r²SCAN+rVV10 it moves by +0.23 eV from Γ to the zone's boundary."]}}, "energy_to_part_it_into_its_two_neutral_defects_eV": {"HSE06": 1.02, "r²SCAN+rVV10": 1.04, "rev-vdW-DF2": 0.86}, "charge_with_the_Fermi_level_at_mid_gap": {"HSE06": "+1", "screened hybrid": "+1", "r²SCAN+rVV10": "+1", "rev-vdW-DF2": "+1"}, "charges_stable_within_the_gap": {"HSE06": [1, 0, -1], "screened hybrid": [1, 0, -1]}, "charge_transition_levels": [{"transition": "(+1/0)", "caution": "Some of these results are doubtful; see the notes after them.", "from_the_vacuum_eV": {"HSE06": -5.39, "screened hybrid": -5.41, "r²SCAN+rVV10": -5.54, "rev-vdW-DF2": -5.76, "r²SCAN+rVV10 with spin–orbit coupling": -5.53}, "above_the_valence_band_eV": {"HSE06": 1.19, "screened hybrid": 1.63, "r²SCAN+rVV10": 0.79, "rev-vdW-DF2": 0.42, "r²SCAN+rVV10 with spin–orbit coupling": 0.77}, "below_the_conduction_band_eV": {"HSE06": 0.34, "screened hybrid": 0.73, "r²SCAN+rVV10": 0.31, "rev-vdW-DF2": 0.3, "r²SCAN+rVV10 with spin–orbit coupling": 0.31}, "notes_on_the_results": {"caution": ["A carrier spreads over the cell, so this is a shallow, band-like level whose depth is mostly set by the cell's size, above all in the screened hybrid. In r²SCAN+rVV10 it moves by +0.18 eV from Γ to the zone's boundary."]}}, {"transition": "(0/-1)", "caution": "Some of these results are doubtful; see the notes after them.", "from_the_vacuum_eV": {"HSE06": -5.07, "screened hybrid": -5.17, "r²SCAN+rVV10": -5.04, "r²SCAN+rVV10 with spin–orbit coupling": -5.02}, "above_the_valence_band_eV": {"HSE06": 1.51, "screened hybrid": 1.88, "r²SCAN+rVV10": 1.3, "r²SCAN+rVV10 with spin–orbit coupling": 1.28}, "below_the_conduction_band_eV": {"HSE06": 0.02, "screened hybrid": 0.48, "r²SCAN+rVV10": -0.2, "r²SCAN+rVV10 with spin–orbit coupling": -0.2}, "notes_on_the_results": {"caution": ["A carrier spreads over the cell at one of the two charges, so this value depends on the cell's size. In r²SCAN+rVV10 it moves by -0.07 eV from Γ to the zone's boundary."]}}], "agreement_of_the_methods": "HSE06, r²SCAN+rVV10 and rev-vdW-DF2 agree on the sign of the formation energy from the elements, and span 0.63 eV, or 38% of the largest. HSE06, screened hybrid, r²SCAN+rVV10 and rev-vdW-DF2 agree on its charge at mid-gap. From the vacuum, the 4 functionals' (+1/0) levels span 0.37 eV, or 24% of HSE06's gap. From the vacuum, the 3 functionals' (0/-1) levels span 0.13 eV, or 9% of HSE06's gap.", "states": [{"charge": 1, "method": "HSE06", "net_spin_μB": 0, "structure": "One Bi lies 0.35 Å along the normal from a site of Sn, with 5 Se at 2.68, 2.84 (×2) and 2.98 (×2) Å. A site of Se is empty, and around it Sn–Sn is 4.38 Å, against 3.82 Å in the perfect sheet. The two sites are 2.71 Å apart. The sheet bends by 0.3 Å across the cell.", "Bader_charges_e": ["Bi +1.10"], "one_electron_levels_in_the_gap_eV": {"HSE06": [], "r²SCAN+rVV10 with spin–orbit coupling": []}, "charge_correction_eV": 0.56, "nearest_atoms": ["Bi 0.00 -1.09 0.38", "Se 0.00 -3.20 -1.27", "Se 1.98 -0.04 -1.58", "Se -1.99 -0.04 -1.57", "Se 2.15 -2.29 1.80", "Se -2.15 -2.29 1.80", "Sn -2.19 2.28 -0.45", "Sn 2.19 2.28 -0.46", "Se 1.89 4.26 1.30", "Se -1.89 4.26 1.30", "Se -3.78 1.18 1.44", "Se 3.78 1.18 1.44", "Sn 1.96 -4.44 0.22", "Sn -1.96 -4.44 0.22", "Sn 3.86 -1.13 0.04", "Sn -3.86 -1.13 0.05", "Se 0.00 3.20 -1.75"]}, {"charge": 0, "method": "HSE06", "net_spin_μB": 1, "structure": "One Bi lies 0.32 Å along the normal from a site of Sn, with 5 Se at 2.68, 2.84 (×2) and 2.97 (×2) Å. A site of Se is empty, and around it Sn–Sn is 4.37 Å, against 3.82 Å in the perfect sheet. The two sites are 2.71 Å apart. The sheet bends by 0.3 Å across the cell.", "Bader_charges_e": ["Bi +1.10"], "electrons_spread_over_the_cell": 1, "one_electron_levels_in_the_gap_eV": {"HSE06": [], "r²SCAN+rVV10 with spin–orbit coupling": []}, "nearest_atoms": ["Bi 0.00 -1.09 0.33", "Se 0.00 -3.21 -1.31", "Se -1.99 -0.04 -1.61", "Se 1.99 -0.04 -1.61", "Se 2.13 -2.29 1.78", "Se -2.13 -2.29 1.78", "Sn -2.18 2.28 -0.45", "Sn 2.18 2.28 -0.45", "Se 1.91 4.26 1.31", "Se -1.91 4.26 1.31", "Se 3.77 1.18 1.44", "Se -3.77 1.18 1.44", "Sn -1.96 -4.44 0.20", "Sn 1.96 -4.44 0.20", "Sn -3.86 -1.13 0.04", "Sn 3.86 -1.13 0.03", "Se 0.00 3.18 -1.75"], "next_states_found": [{"higher_by_eV": {"HSE06": 0.04}, "net_spin_μB": 1, "structure": "One Bi lies 0.16 Å along the normal and 0.08 Å sideways from a site of Sn, with 5 Se at 2.69, 2.86, 2.88, 2.92 and 2.96 Å. A site of Se is empty, and around it Sn–Sn is 4.22 Å, against 3.82 Å in the perfect sheet. The two sites are 2.70 Å apart. The sheet bends by 0.2 Å across the cell."}]}, {"charge": -1, "method": "HSE06", "net_spin_μB": 0, "structure": "One Bi lies 0.17 Å sideways from a site of Sn, with 5 Se at 2.72, 2.78, 2.88, 2.96 and 3.03 Å. A site of Se is empty, and around it Sn–Sn is 4.07 Å, against 3.82 Å in the perfect sheet. The two sites are 2.70 Å apart. The sheet bends by 0.2 Å across the cell.", "Bader_charges_e": ["Bi +1.10"], "one_electron_levels_in_the_gap_eV": {"HSE06": ["0.12: filled, 92% on Se, 8% on Sn", "0.16: filled, 87% on Se, 7% on Sn, 6% on Bi", "0.70: filled, 71% on Se, 27% on Sn"], "r²SCAN+rVV10 with spin–orbit coupling": ["0.14 (×2): filled", "0.66 (×2): filled"]}, "charge_correction_eV": 0.54, "nearest_atoms": ["Bi 0.07 -1.05 -0.04", "Sn 1.76 2.01 0.21", "Se -0.04 -3.35 -1.50", "Se 2.12 -0.20 -1.72", "Se -2.17 -2.27 1.59", "Se 2.00 -2.32 1.67", "Se -2.07 0.00 -1.80", "Sn -2.21 2.32 -0.59", "Se -3.77 1.15 1.29", "Se -2.03 4.24 1.32", "Sn 3.82 -1.16 0.04", "Sn -1.98 -4.43 0.06", "Sn -3.86 -1.15 -0.12", "Sn 1.90 -4.46 0.10", "Se 1.76 4.52 1.64", "Se 3.93 0.93 1.72", "Se -0.13 3.33 -1.76"]}], "lowest_neutral_shapes_of_the_search": [{"method": "r²SCAN+rVV10, roughly, in the small cell", "above_the_lowest_eV": 0.0, "net_spin_μB": 1, "structure": "One Bi lies 0.19 Å along the normal and 0.12 Å sideways from a site of Sn, with 5 Se at 2.73, 2.87, 2.89 and 2.92 (×2) Å. A site of Se is empty, and around it Sn–Sn is 4.08 Å, against 3.82 Å in the perfect sheet. The two sites are 2.72 Å apart. The sheet bends by 0.1 Å across the cell."}, {"method": "r²SCAN+rVV10, roughly, in the small cell", "above_the_lowest_eV": 1.63, "net_spin_μB": 1, "structure": "One Bi lies 0.06 Å beyond the sheet's outer plane of atoms, in a hollow, with 3 Se at 2.70, 2.75 and 2.77 Å and 1 Sn at 3.27 Å. A site of Sn is empty, and around it Se–Se is 3.36, 3.75, 3.80, 3.84, 4.20 (×2), 4.21 and 4.60 Å, against 3.82 and 3.85 Å in the perfect sheet. A site of Se is empty, and around it Sn–Sn is 3.64 Å, against 3.82 Å in the perfect sheet. The two sites are 2.71 Å apart. Of the host's atoms, these have drawn apart: Se–Sn from 2.71 to 3.66 Å."}], "run_times": ["r²SCAN+rVV10 single point in our DFT code (36 atoms): 18 s on 4 vCPUs (AMD EPYC).", "r²SCAN+rVV10 rough relaxations of the search, up to eight in turn, in our DFT code, 14 runs (35 atoms): 55 to 1,781 s each on 4 vCPUs (AMD EPYC 9755).", "relaxations with a learned potential, and not DFT (35 atoms): 8 s on one shared H100.", "r²SCAN+rVV10 single point in our DFT code, 5 runs (107 to 108 atoms): 45 to 234 s each on 16 vCPUs (AMD EPYC, AMD EPYC 9755).", "r²SCAN+rVV10 relaxation in our DFT code, 7 runs (107 atoms): 243 to 985 s each on 16 vCPUs (AMD EPYC 9755, Intel Xeon Platinum 8488C).", "HSE06 single point in our DFT code (108 atoms): 14 s on one H200.", "HSE06 relaxation in our DFT code, 6 runs (107 atoms): 14 to 29 s each on one H100.", "HSE06 search for a lower electronic state in our DFT code, 3 runs (107 atoms): 36 to 46 s each on one H100.", "r²SCAN+rVV10 search for a lower electronic state in our DFT code, 3 runs (107 atoms): 372 to 504 s each on 16 vCPUs (AMD EPYC 9755).", "screened hybrid single point in our DFT code (108 atoms): 36 s on one H200.", "screened hybrid single point with a search for a lower electronic state in our DFT code, 3 runs (107 atoms): 48 to 122 s each on one H100.", "rev-vdW-DF2 single point in our DFT code (108 atoms): 47 s on 16 vCPUs (AMD EPYC).", "rev-vdW-DF2 relaxation with a search for a lower electronic state in our DFT code, 3 runs (107 atoms): 189 to 458 s each on 16 vCPUs (AMD EPYC 9755).", "r²SCAN+rVV10 spin–orbit single point in our DFT code (108 atoms): 14 s on one H200.", "r²SCAN+rVV10 spin–orbit single point with a search for a lower electronic state in our DFT code, 3 runs (107 atoms): 16 to 40 s each on one H100."]}